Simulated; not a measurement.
{"property": "segregation of a dopant, solute or vacancy to a planar fault", "host": "Os", "host_structure": "hcp", "fault": "I2 stacking fault on (0 0 0 1)", "guest": "Ga on a site of Os", "series": ["Guests on sites of Os at the I2 stacking fault on (0 0 0 1) in hcp Os"], "definition": "A segregation energy is that of the cell with the guest at a site, less that with it at the reference, 11.9 Å from the fault's middle. A negative one means that the fault binds the guest.", "method": "r²SCAN, with plane waves and PAW, in a fixed periodic cell of 144 sites, in which the faults lie 26 Å apart and the guest 9.5 Å from its images. The learned potential PET-MAD, which knows no charge, relaxed 15 starts, with the guest or its neighbours pushed off each site. r²SCAN relaxed every atom, from each ideal site, keeping each start's symmetry. The plane waves faded out smoothly about a cutoff of 540 eV, with Gaussian smearing of 0.2 eV, and energies are taken to zero width. It was relaxed on 4×4×1 k-points, and its energy is on 7×7×2. The DFT code's search for lower electronic states ran on each final structure, on the coarser mesh, and included magnetic ones. PBEsol and RPBE repeated the main sites as single points on r²SCAN's structures, at 330 and 330 eV. The structures were scaled by 0.997 for PBEsol and 1.010 for RPBE, which brings the pure host to that functional's own volume. There is no spin–orbit coupling, and no vibration or temperature. Neighbours are listed out to 3.26 Å, or to 1.22 times the nearest one's distance if that is more.", "known_errors": "No segregation energy has been checked directly. The changes that they imply in an intrinsic fault's energy missed their check against four measured alloys of Cu and Ag, with 5 to 10% of solute: all fell, as measured, but the median error was 75% (8 mJ/m²), and the three of Cu fell too far. Wider or longer cells, or denser k-meshes, moved the energies of ten substitutional solutes in nonmagnetic elemental metals by 0.005 eV (5%) on average, and at most by 0.02. Larger cells weren't tried in compounds. A search with three times the starts and no symmetry changed one of 13 cases drawn at random, none of them an interstitial, by over 0.01 eV. That was Ni in TiN, by 0.06, which can leave its site in several directions. A metal's expansion is an estimate, corrected by the finer mesh's stress and a guessed stiffness, and can differ by 0.05 Å from its relaxed structure's.", "doubts": ["Some of these results are doubtful; see the notes after them."], "segregation_energy_on_the_site_nearest_the_fault's_middle_eV": {"r2SCAN": -0.621, "PBEsol": -0.583, "RPBE": -0.594}, "agreement": "The methods agree on the sign. They span 0.038, or 6% of their mean size.", "sites": [{"height_ang": -1.13, "segregation_energy_eV": {"r2SCAN": -0.621, "PBEsol": -0.583, "RPBE": -0.594}, "r2SCAN": {"without_the_guest": {"stacking": "cubic", "neighbours_ang": "3 Os at 2.678, 6 Os at 2.738, 3 Os at 2.753", "bader_charge_e": -0.02}, "neighbours_ang": "5 Os at 2.746, 1 Os at 2.751, 4 Os at 2.804, 2 Os at 2.809", "move_off_the_site_ang": 0.07, "bader_charge_e": 0.6, "segregation_on_the_coarser_mesh_eV": -0.632}}, {"height_ang": -3.29, "segregation_energy_eV": {"r2SCAN": -0.176, "PBEsol": -0.158, "RPBE": -0.164}, "r2SCAN": {"without_the_guest": {"stacking": "hexagonal", "neighbours_ang": "3 Os at 2.661, 3 Os at 2.678, 6 Os at 2.738", "bader_charge_e": 0.02}, "neighbours_ang": "3 Os at 2.724, 3 Os at 2.735, 6 Os at 2.750", "move_off_the_site_ang": 0.05, "bader_charge_e": 0.64, "segregation_on_the_coarser_mesh_eV": -0.182}}, {"height_ang": -5.43, "segregation_energy_eV": {"r2SCAN": 0.087}, "r2SCAN": {"without_the_guest": {"stacking": "hexagonal", "neighbours_ang": "3 Os at 2.661, 3 Os at 2.684, 6 Os at 2.738", "bader_charge_e": 0.0}, "neighbours_ang": "3 Os at 2.697, 3 Os at 2.704, 6 Os at 2.758", "move_off_the_site_ang": 0.02, "bader_charge_e": 0.65, "segregation_on_the_coarser_mesh_eV": 0.075}}, {"height_ang": -9.76, "segregation_energy_eV": {"r2SCAN": -0.064}, "r2SCAN": {"without_the_guest": {"stacking": "hexagonal", "neighbours_ang": "6 Os at 2.675, 6 Os at 2.738", "bader_charge_e": 0.0}, "neighbours_ang": "6 Os at 2.709, 6 Os at 2.758", "move_off_the_site_ang": 0.01, "bader_charge_e": 0.65, "segregation_on_the_coarser_mesh_eV": -0.053}}, {"height_ang": -11.91, "role": "the reference", "stands_at_eV": 0.0, "r2SCAN": {"without_the_guest": {"stacking": "hexagonal", "neighbours_ang": "3 Os at 2.673, 3 Os at 2.678, 6 Os at 2.738", "bader_charge_e": 0.0}, "neighbours_ang": "3 Os at 2.702, 3 Os at 2.709, 6 Os at 2.759", "move_off_the_site_ang": 0.0, "bader_charge_e": 0.65}}], "change_in_the_fault's_energy_for_each_percent_of_those_sites_mJ_per_m2": {"about": "It's an estimate for dilute guests spread at random, with no segregation. One part sums the energies on the 6 atomic planes of Os nearest the fault, and is uncertain by about 9.5, from the reference alone. The other is from the fault's own stress, as each per cent changes the lattice by +0.014%, taken as alike along all axes.", "r2SCAN": -34.3, "its_parts": {"from_the_sites": -35.0, "from_the_lattice": 0.7}}, "relaxation_volume_at_the_reference_from_the_cell's_pressure_r2SCAN_ang3": 0.6, "clean_fault_r2SCAN": {"energy_mJ_per_m2": 810, "expansion_along_the_normal_ang": 0.08, "volume_for_each_site_ang3": 14.06}, "perfect_crystal_r2SCAN": {"space_group": "P6_3/mmc (194)", "unstrained_cell_to_which_the_indices_refer": {"a_ang": 2.738, "b_ang": 2.738, "c_ang": 4.318, "alpha": 90.0, "beta": 90.0, "gamma": 120.0}, "bulk_modulus_at_fixed_shape_and_sites_GPa": 427}, "structures_r2SCAN": {"about": "The atoms are those nearest the guest, in Å from it, with z along the fault's normal.", "cell_ang": [[8.214, -4.743, 0.0], [0.0, 9.485, 0.0], [-1.369, -0.79, 25.987]], "at_a_height_of_-1.13_ang": ["Ga 0.000 0.000 0.000", "Os -1.364 -0.788 -2.246", "Os 0.002 1.579 -2.245", "Os 1.368 -0.788 -2.245", "Os 0.002 -1.628 2.214", "Os -1.409 0.816 2.214", "Os 1.415 0.817 2.212", "Os 1.385 2.437 -0.059", "Os 2.803 -0.019 -0.059", "Os 1.417 -2.421 -0.061", "Os -1.388 2.437 -0.061", "Os -1.421 -2.423 -0.060", "Os -2.809 -0.019 -0.060", "Os -2.718 -1.569 2.172", "Os 2.724 -1.570 2.170", "Os 0.002 3.144 2.170", "Os 0.001 -3.144 -2.221", "Os -2.722 1.573 -2.221", "Os 2.726 1.574 -2.222", "Os 0.001 0.000 -4.371", "Os 0.000 1.578 4.346", "Os 1.367 -0.790 4.346", "Os -1.368 -0.790 4.347", "Os -1.339 -3.932 2.188", "Os -4.074 0.806 2.188", "Os 1.349 -3.934 2.187", "Os -2.733 3.135 2.187", "Os -0.003 4.738 -0.073", "Os 4.102 -2.372 -0.073", "Os 4.108 2.372 -0.073"], "at_the_reference": ["Ga 0.000 0.000 0.000", "Os 1.372 0.792 2.187", "Os -0.002 -1.586 2.189", "Os -1.375 0.792 2.189", "Os 0.000 -1.583 -2.199", "Os -1.371 0.791 -2.199", "Os 1.373 0.793 -2.199", "Os -1.387 -2.384 -0.004", "Os -2.758 -0.010 -0.004", "Os 1.371 2.394 -0.004", "Os 2.759 -0.010 -0.004", "Os 1.388 -2.385 -0.004", "Os -1.371 2.394 -0.004", "Os 2.732 -1.578 2.148", "Os -0.001 3.155 2.148", "Os -2.734 -1.578 2.148", "Os -2.732 -1.577 -2.161", "Os 2.732 -1.578 -2.161", "Os 0.000 3.155 -2.161", "Os 0.000 0.000 4.299", "Os 0.002 0.001 -4.310", "Os 1.366 -3.954 2.157", "Os -2.741 3.160 2.157", "Os -1.368 -3.954 2.158", "Os -4.108 0.792 2.158", "Os 1.369 -3.954 -2.169", "Os -2.740 3.162 -2.169", "Os 2.741 3.162 -2.170", "Os 4.109 0.792 -2.170", "Os 4.105 2.370 -0.004"]}, "notes_on_the_results": {"doubts": ["The two farthest sites differ by 0.064 eV, or 10% of the largest energy near the fault, so the reference is that uncertain."]}, "run_times": ["r²SCAN relaxation of the perfect crystal, in the DFT code (2 atoms): 24 s on 8 vCPUs (AMD EPYC).", "r²SCAN relaxation of a fault, with single points of it and of the perfect crystal, in the DFT code (12 atoms): 602 s on 16 vCPUs (AMD EPYC 9755).", "a search of a guest's sites and forms on the learned potential PET-MAD (144 atoms): 46 s on 16 vCPUs (Intel Xeon).", "r²SCAN runs of the wide cell without a guest, in the DFT code, 2 runs (144 atoms): 638 to 1,464 s each on 16 vCPUs (AMD EPYC 9755, Intel Xeon).", "r²SCAN relaxation and single point of a guest at one site, in the DFT code, 5 runs (144 atoms): 2,718 to 5,222 s each on 16 vCPUs (AMD EPYC, AMD EPYC 9755).", "PBEsol search for the perfect crystal's volume, in the DFT code (2 atoms): 12 s on 8 vCPUs (AMD EPYC).", "PBEsol single points on r²SCAN's structures, in the DFT code, 3 runs (144 atoms): 1,355 to 1,422 s each on 16 vCPUs (AMD EPYC 9755).", "RPBE search for the perfect crystal's volume, in the DFT code (2 atoms): 15 s on 8 vCPUs (AMD EPYC).", "RPBE single points on r²SCAN's structures, in the DFT code, 3 runs (144 atoms): 1,229 to 1,597 s each on 16 vCPUs (AMD EPYC 9755, Intel Xeon 6975P-C)."]}